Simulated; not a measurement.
{"formula": "Mg14NbSb", "space_group": "P-6m2", "property": "orbital make-up of the electronic states", "method": {"name": "r²SCAN, with Löwdin's projections of the states", "program": "our DFT code", "known_error": "In our tests on 61 crystals, our DFT code and VASP agreed within 0.05 eV on a centre and 1 point on a share nine times in ten, but another choice of orbitals often changes a share by 10 to 60% of itself, and typically moves a centre by 0.1 eV, or by 0.3 for an early metal's d and 0.7 for a metal's p."}, "notes": ["Our DFT code projects the states on free atoms' orbitals, made orthogonal by Löwdin's method, and our own script averages over energy, so counts and shares are approximate.", "A shell's centre is the mean energy of the middle 80% of its filled states, over all its element's atoms, and its marks are the means around their 10% and 90% points. Its count includes its share of the bonds, so a formally empty shell has one too.", "Energies are from the Fermi level, and states are counted down to −17 eV. A shell may have gaps between its marks, so its centre is a mean and needn't be a level. Weight in a distant band can pull a mark far out, and the centre too.", "Densities of states are of both spins, and are converged to about 5%, except beside narrow peaks and in dips. Those at the Fermi level are averaged over about 0.1 eV, so beside a steep edge they take in its tail.", "These states are calculated without spin–orbit coupling, which would split Sb 5p.", "The remaining notes are on the crystal's structure and ground state.", "r²SCAN can give a metal moments that are too large, or that the real one lacks, and can choose the wrong order."], "caution": "Some of these results are doubtful; see the notes after them.", "structure": {"cell": {"a": 6.313, "c": 10.162}, "sites": [["Mg", "2g", 0, 0, 0.2474], ["Mg", "3j", 0.8319, 0.1681, 0], ["Mg", "3k", 0.8341, 0.1659, 0.5], ["Mg", "6n", 0.4959, 0.5041, 0.2453], ["Nb", "1c", "1/3", "2/3", 0], ["Sb", "1d", "1/3", "2/3", 0.5]], "relaxed_in": "r²SCAN", "starting_structure": "a calculated one from the Alexandria database"}, "values": {"filled_shells": {"Nb 4d": {"electrons_per_atom": 5.3, "centre_eV": -1.2, "lower_mark_eV": -2.8, "upper_mark_eV": -0.4}, "Sb 5s": {"electrons_per_atom": 1.9, "centre_eV": -9.81, "lower_mark_eV": -10.5, "upper_mark_eV": -4.3}, "Sb 5p": {"electrons_per_atom": 4.8, "centre_eV": -3.43, "lower_mark_eV": -5.6, "upper_mark_eV": -1.0}}, "states_at_the_fermi_level_per_eV_per_atom": 0.5, "mean_states_per_eV_per_atom_in_ranges_from_the_fermi_level": {"−1.5 to 0 eV": 0.48, "−0.3 to 0 eV": 0.42, "0 to 0.3 eV": 0.46, "0 to 1.5 eV": 0.44}, "shares_at_the_fermi_level_percent": {"Nb 4d": 19, "Sb 5p": 5, "the rest": 76}, "states_at_the_fermi_level_per_eV_per_atom_of_its_element": {"Nb 4d": 1.48, "Sb 5s": 0.021, "Sb 5p": 0.38}}, "ground_state": {"method": "r²SCAN", "program": "our DFT code", "energy_above_hull_meV_per_atom": 106, "magnetic_order": "antiferromagnetic"}, "notes_on_the_results": {"notes": ["Within 1.5 eV of the Fermi level the density of states, per eV and atom and averaged over about 0.1 eV, is highest (0.60) at −1.05 eV. Within 1.5 eV of the Fermi level it is lowest (0.31) at −0.45 eV.", "The rest of the states lies in shells that aren't named, such as most elements' outer s, or in no orbital, as between the atoms. At the Fermi level it is so large that the named shells are a poor description. Most metals' empty p shells aren't projected on, so their neighbours' counts and shares take in part of that weight.", "The remaining notes are on the crystal's structure and ground state.", "Learned potentials relaxed some other structures of this formula and put them higher, and DFT didn't calculate them, so one may still be lower.", "A non-collinear magnetic order, of which none was calculated, is likely to be lower.", "In its magnetic order, a distortion strains the crystal by up to 0.2% and shifts atoms by up to 0.02 Å, which is averaged out in the structure that is given."]}, "run_times": {"this_property": ["Our DFT code, r²SCAN single point with density of states (32 atoms, 6×6×6 k-mesh, 11×11×11 k-mesh for the density of states, spin-polarised): 15 min on 16 vCPUs (Intel Xeon)."]}}